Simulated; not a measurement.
{"formula": "ZnWO4", "space_group": "P2/c", "property": "an insulator's quasiparticle gap, as photoemission measures it", "method": {"name": "G₀W₀, starting from the crystal as relaxed in r²SCAN", "program": "dft", "settings": {"start": "PBE"}, "as_run": ["G₀W₀ from PBE, by the DFT code, on the structure that r²SCAN relaxed in the DFT code, with the screening's full dependence on frequency and without spin–orbit coupling or phonons. G₀W₀'s gap includes the effect of the self-energy's off-diagonal terms."], "by_quantity": ["band gap, least direct gap: G₀W₀ from PBE"], "in_general": "One step of many-body perturbation theory corrects a starting functional's band edges for screened exchange and correlation. Excitons, phonons and spin–orbit coupling, which usually lower absorption edges, are left out. Started from r²SCAN it averaged 0.1 eV above 24 simple solids' measured gaps, and started from HSE06 0.3, scattering by 0.2. Those tests extrapolated the basis, where this calculation takes the DFT code's correction for it, and their errors needn't hold where compact d or f levels form a band edge. None of these tests had the self-energy's off-diagonal terms. The DFT code calculates the quasiparticle levels. Our own scripts extrapolate them in k-points, apply the DFT code's correction for the incomplete basis and the effect of its off-diagonal terms, interpolate the corrections onto the crystal's denser bands, and for heavy atoms may estimate spin–orbit coupling from its effect in r²SCAN.", "caveats": ["One step of GW depends on its start. From PBE it usually leaves gaps too narrow, most with shallow filled d levels, or where it more than doubles PBE's gap."]}, "caution": "Some of these results are doubtful; see the notes after them.", "values": {"band_gap_by_G₀W₀_from_PBE_in_eV": 4.48, "least_direct_gap_by_G₀W₀_from_PBE_in_eV": 4.48, "excess_of_the_least_direct_gap_over_the_band_gap_by_G₀W₀_from_PBE_in_eV": 0}, "structure": {"cell": {"a": 4.675, "b": 5.725, "c": 4.912, "beta": 90.57}, "sites": [["Zn", "2e", 0, 0.1797, 0.25], ["W", "2f", 0.5, 0.683, 0.25], ["O", "4g", 0.2438, 0.124, 0.5969], ["O", "4g", 0.2832, 0.394, 0.0635]], "relaxed_in": "r²SCAN", "starting_structure": "a measured one from the Crystallography Open Database"}, "notes_on_the_results": {"notes": ["G₀W₀ from PBE, by the DFT code, on the structure that r²SCAN relaxed in the DFT code, with the screening's full dependence on frequency and without spin–orbit coupling or phonons. G₀W₀'s gap includes the effect of the self-energy's off-diagonal terms.", "Band gap by G₀W₀: 4.48 eV, direct, at the zone-boundary point k = (0, 0.5, 0). Other k-points, in another valley or along a flat band, lie so near an edge in energy that whether the gap is direct is too close to tell. Taken at face value, the valence band is about as high at a point near k = (0.33, 0, −0.17) as at the zone-boundary point k = (0, 0.5, 0). In r²SCAN the valence-band top is at a point near k = (0.01, 0.17, 0.28), where G₀W₀'s band is too near its own top to tell which is higher. Here k is in the reciprocal axes of the conventional cell.", "In PBE, G₀W₀'s two edge states lie 2.97 eV apart. The quasiparticles' weights Z are 0.75 at the top and 0.79 at the bottom.", "Convergence: 48 k-points, with the screening and the empty bands cut off at 100 eV, give an unconverged 4.36 eV between the two states that form the edges once the basis is corrected, but before the bands mix. Extrapolating the mesh, from 32 and 48 points, changes that by −0.04 eV. The DFT code's own correction for the incomplete basis, taken from two further runs on that finer mesh, one without it and one with it and with the program's own choice of bands and screening cutoff, changes it by +0.15 eV. The self-energy's off-diagonal terms, which let the bands mix, are from one more run on that mesh, and change the gap by 0.00 eV. An edge lies between the mesh's points, where the correction is interpolated. The numerical error is about ±0.26 eV, mostly from the basis. That error's share from the basis isn't measured for this crystal, but is taken as 40% of the correction, and at least 0.25 eV. That of the mixing isn't estimated, and is left out.", "Where PBE mixes Zn's filled 3d levels into the valence top, the off-diagonal terms can undo part of that and raise the top, though no second code has checked by how much. The weights Z, the gaps between the same states and any remark on the bands' order are for the states before they mix. The compact d levels of Zn converge very slowly with the basis in GW, so where they form a band edge, the gap rests on the DFT code's correction for that basis, and may be off by a few tenths of an eV. But its accuracy isn't established for Zn, where the error may be larger. Spin–orbit coupling changes r²SCAN's gap by under 0.02 eV.", "The self-energy's off-diagonal terms, which G₀W₀ usually leaves out, are included here."], "on_the_method": {"caveats": ["Where PBE mixes Zn's filled 3d levels into the valence top, the off-diagonal terms can undo part of that and raise the top, though no second code has checked by how much. The weights Z, the gaps between the same states and any remark on the bands' order are for the states before they mix. The compact d levels of Zn converge very slowly with the basis in GW, so where they form a band edge, the gap rests on the DFT code's correction for that basis, and may be off by a few tenths of an eV. But its accuracy isn't established for Zn, where the error may be larger.", "The self-energy's off-diagonal terms, which G₀W₀ usually leaves out, are included here.", "An edge lies between the mesh's points, where the correction is interpolated. The numerical error is about ±0.26 eV, mostly from the basis. That error's share from the basis isn't measured for this crystal, but is taken as 40% of the correction, and at least 0.25 eV. That of the mixing isn't estimated, and is left out."], "uncertainty_of_the_calculation": {"band gap": "0.26 eV"}}}, "run_times": {"this_calculation": ["G₀W₀@PBE quasiparticle energies with their ground state (12 atoms, 32 k-points, 349 bands, 100 eV screening cutoff): 4.2 min on 4 vCPUs (Intel Xeon).", "G₀W₀@PBE quasiparticle energies with their ground state (12 atoms, 48 k-points, 349 bands, 100 eV screening cutoff): 6.1 min on 16 vCPUs (AMD EPYC).", "G₀W₀@PBE quasiparticle energies without the basis correction, with their ground state (12 atoms, 48 k-points, 349 bands, 100 eV screening cutoff): 1.9 min on 4 vCPUs (Intel Xeon).", "G₀W₀@PBE quasiparticle energies with the basis correction, with their ground state (12 atoms, 48 k-points, 257 bands, 101 eV screening cutoff): 2.0 min on 4 vCPUs (Intel Xeon).", "G₀W₀@PBE quasiparticle energies with the basis correction and off-diagonal terms, with their ground state (12 atoms, 48 k-points, 257 bands, 101 eV screening cutoff): 1.7 min on 4 vCPUs (Intel Xeon).", "r²SCAN single point with band energies, 2 runs (12 atoms, 72 k-points): 5 s (bands at 20 k-points) and 7 s (bands at 2 k-points) on 4 vCPUs.", "r²SCAN+SOC single point with band energies (12 atoms, 72 k-points, with a search for the band edges over many further k-points): 6.0 min on 16 vCPUs (Intel Xeon).", "Together these used 3.9 vCPU-hours."]}}